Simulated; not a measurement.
{"conductor": "NiAl (CsCl type)", "grain_boundary": "asymmetric 52.2° boundary (3 -4 0)/(2 -11 10) (Σ75)", "guest": "C", "series": ["One C atom in each repeat of the asymmetric 52.2° boundary (3 -4 0)/(2 -11 10) (Σ75) of NiAl (CsCl type)"], "method_of_the_energies": "Plane-wave PAW DFT in our DFT code, at 0 K, without vibrations or spin–orbit coupling. The periodic cell has 312 atoms, and two boundaries about 15 Å apart, which an inversion makes alike. r²SCAN relaxed its atoms (to 0.015 eV/Å, on a coarser mesh, and without the program's test for saddles) and its third vector. The energies are single points on a mesh of 18 k-points in the whole zone, in a single layer along the normal, with a Gaussian smearing of 0.15 eV extrapolated to none, and with the search for lower electronic states on. Those in PBEsol and RPBE are on r²SCAN's structures, scaled evenly to each method's own bulk volume. The plane waves fade out smoothly around 540 eV in r²SCAN, 510 eV in PBEsol and 510 eV in RPBE. The segregation energy is the cost of moving the guest to the boundary from the perfect crystal, so a negative one favours the boundary. In the perfect crystal the guest is taken as an added atom, and has the lowest of 3 forms that r²SCAN relaxed, in holes that a learned potential proposed. That cell is fixed, and has 144 sites and 84 k-points. Any of the host's formula units that are gained or lost count at the bulk's energy. The clean boundary has the same cutoffs and k-points.", "method_of_the_resistance": "Landauer transmission at zero bias between two semi-infinite perfect crystals, from plane-wave PAW DFT in our DFT code, in r²SCAN, PBEsol and LAK (the meta-GGA of Lebeda, Aschebrock and Kümmel), all on one structure. The junction's potential comes from a slab of 471 atoms, with about 15 Å or more of each crystal, k-points that span 38 Å or more, a Gaussian smearing of 0.1 eV and no search for lower electronic states. Each crystal's potential comes from a bulk run of its own. The plane waves fade out smoothly around 540 eV in r²SCAN, 510 eV in PBEsol and 570 eV in LAK. The conductance per area, G, is averaged over the electrons' energies at 300 K, with the atoms at rest, and is summed over 50 inequivalent k-points in r²SCAN, on a fixed mesh of 12×8. With G₁ and G₂ the perfect crystals' ballistic conductances, the specific resistance is 1/G − (1/G₁ + 1/G₂)/2, a formula that takes the arriving electrons' directions to be randomised. 1 fΩ m² is 10⁻¹⁵ Ω m². The junction is one boundary of the periodic cell, cut midway to the next on each side, and not relaxed again. The program's second, refined self-consistent run was left out.", "structure_found_by": "The clean boundary is the lowest that r²SCAN relaxed after a search on learned potentials. The learned potential PET-MAD relaxed one C atom in each of 209 of the boundary's holes, which gave 108 unlike sites that lie within 4 Å of its plane and beside a disturbed atom. This series takes that potential's three lowest, and others spread evenly over its ranks. This one was number 56 from the lowest, and r²SCAN relaxed it, with no annealing. The guests repeat with the cell.", "tests": "For three lone O and C atoms at such boundaries in Ru and Cu, finer meshes at the boundary changed the segregation energy by at most 0.025 eV (2.5%). A finer sum over k-points, with 15 Å of each crystal in place of 11, changed the added resistance by at most 3% of itself. Thicker grains weren't tested with a guest. Without one, grains about 1.7 times as thick changed the resistance by 7% in MoSi2, by 4% in Cu and by under 2% in seven other conductors. On 15 ordered grain boundaries in 11 conductors, 25 Å of each crystal in the slab changed the resistance by at most 0.5%. As a second code, SIESTA with TBtrans repeated 21 of our smaller general boundaries and faults in PBEsol, on the same structures and by the same formula. Of those, 9 had guests, and all were drawn at random. Our DFT code's whole resistance differed from SIESTA's by a median 0.9%, and by at most 19%.", "lab_check": "We found no usable measurement of what a known amount of an impurity adds to a boundary's resistance. On elemental metals' clean boundaries this method missed its lab check, as in earlier studies, since real polycrystals resisted up to several times as much. These energies haven't been compared with measurements.", "geometry": {"chosen": "At random, from the boundaries with unlike planes on the two sides that fit a small periodic cell, are turned by over 15° and lie over 10° from a symmetric one, leaving out those near Σ3 to Σ11. It stands for a general boundary, but isn't a draw from a real film's.", "lower grain": {"plane": "(3 -4 0)", "along_x": "[0 0 -1]"}, "upper grain": {"plane": "(2 -11 10)", "along_x": "[-1 -2 -2]"}, "disorientation_deg": 52.2, "that_smallest_equivalent_rotation's_axis_from_the_boundary's_normal_deg": 90, "sigma": 75, "largest_strain_of_either_grain_in_the_plane_percent": 0.0, "r²SCAN_lattice_constants_A": [2.864, 2.864, 2.864]}, "doubts": ["Some of these results are doubtful; see the notes after them."], "guests_per_nm2": 0.81, "segregation_energy_eV": {"r²SCAN": -0.85, "PBEsol": -0.82, "RPBE": -0.71}, "resistance": {"r²SCAN": {"specific_resistance_fOhm_m2": 0.86, "conductance_per_fOhm_m2": 0.5463, "perfect_crystal's_ballistic_conductance_per_fOhm_m2": {"lower grain": 1.03, "upper grain": 1.04}, "percent_of_channels_reflected": {"lower grain": 46.7, "upper grain": 47.2}, "percent_that_must_reflect_for_want_of_a_channel_at_the_same_wavevector_of_this_cell": {"lower grain": 4.0, "upper grain": 4.0}, "change_in_the_resistance_on_every_other_k_point_percent": 0.4}, "PBEsol": {"specific_resistance_fOhm_m2": 0.822, "conductance_per_fOhm_m2": 0.5589, "perfect_crystal's_ballistic_conductance_per_fOhm_m2": {"lower grain": 1.03, "upper grain": 1.04}, "percent_of_channels_reflected": {"lower grain": 45.7, "upper grain": 46.1}, "percent_that_must_reflect_for_want_of_a_channel_at_the_same_wavevector_of_this_cell": {"lower grain": 3.0, "upper grain": 4.0}, "change_in_the_resistance_on_every_other_k_point_percent": 0.4}, "LAK": {"specific_resistance_fOhm_m2": 0.919, "conductance_per_fOhm_m2": 0.5289, "perfect_crystal's_ballistic_conductance_per_fOhm_m2": {"lower grain": 1.02, "upper grain": 1.04}, "percent_of_channels_reflected": {"lower grain": 48.3, "upper grain": 48.9}, "percent_that_must_reflect_for_want_of_a_channel_at_the_same_wavevector_of_this_cell": {"lower grain": 4.0, "upper grain": 5.0}, "change_in_the_resistance_on_every_other_k_point_percent": 0.6}}, "its_range_across_methods_as_percent_of_their_mean": 11.2, "resistivity_that_one_such_boundary_across_a_line_every_10_nm_would_add_uOhm_cm": {"r²SCAN": 8.6, "PBEsol": 8.22, "LAK": 9.19}, "the_clean_boundary": {"r²SCAN_energy_J_m2": 1.31, "specific_resistance_fOhm_m2": {"r²SCAN": 0.723, "PBEsol": 0.689, "LAK": 0.778}}, "added_resistance": {"fOhm_m2": {"r²SCAN": 0.138, "PBEsol": 0.133, "LAK": 0.142}, "as_percent_of_the_clean": {"r²SCAN": 19.0, "PBEsol": 19.3, "LAK": 18.2}, "agreement": "Every method has the resistance rise.", "fOhm_m2_on_every_other_k_point": {"r²SCAN": 0.137, "PBEsol": 0.134, "LAK": 0.141}}, "the_boundary": {"about": "In r²SCAN, against the perfect crystal with as many atoms. An atom is disturbed if its dozen or so nearest neighbours lie, as a root mean square, over 0.25 Å from their places on either side, where one of the wrong element counts as missing. Those counts, the distances and the holes are of the host's atoms alone. A guest's neighbours reach to 1.25 times its shortest bond to another element, allowing for the atoms' sizes.", "guests": [{"height_over_the_boundary's_plane_A": 2.0, "neighbours_A": [["Ni", 1.9], ["Ni", 1.9], ["Al", 1.98], ["Al", 2.02], ["Ni", 2.16], ["Al", 2.17]], "Voronoi_volume_A3": 7.9, "Bader_charge_e": -2.17}], "the_guest_in_the_bulk": {"sort": "an added atom", "neighbours_A": [["Ni", 1.79], ["Ni", 1.79], ["Al", 2.04], ["Al", 2.04], ["Al", 2.04], ["Al", 2.04]], "Voronoi_volume_A3": 7.5, "Bader_charge_e": -2.43}, "farthest_that_a_host_atom_moved_A": 0.45, "with_the_guests": {"repeat's_area_A2": 123.0, "excess_volume_A3_per_A2": 0.36, "disturbed_atoms_per_nm2": 50.4, "thickness_of_their_layer_A": 7.9, "change_in_pairs_within_2.67_A_per_nm2": {"Al–Al": 8.1, "Al–Ni": -37.4, "Ni–Ni": 17.1}, "shortest_distances_A": {"Al–Al": {"here": 2.6, "in_the_bulk": 2.86}, "Al–Ni": {"here": 2.27, "in_the_bulk": 2.48}, "Ni–Ni": {"here": 2.39, "in_the_bulk": 2.86}}, "roomiest_hole's_distance_to_its_atoms_A": {"here": 2.09, "in_the_bulk": 1.6}}, "clean": {"repeat's_area_A2": 123.0, "excess_volume_A3_per_A2": 0.29, "disturbed_atoms_per_nm2": 44.7, "thickness_of_their_layer_A": 6.8, "change_in_pairs_within_2.67_A_per_nm2": {"Al–Al": 7.3, "Al–Ni": -33.3, "Ni–Ni": 17.1}, "shortest_distances_A": {"Al–Al": {"here": 2.61, "in_the_bulk": 2.86}, "Al–Ni": {"here": 2.27, "in_the_bulk": 2.48}, "Ni–Ni": {"here": 2.38, "in_the_bulk": 2.86}}, "roomiest_hole's_distance_to_its_atoms_A": {"here": 2.08, "in_the_bulk": 1.6}}}, "structure": {"repeat_in_the_plane_A": [[8.5913, 0.0, 0.0], [-2.8638, 14.3188, 0.0]], "lower_crystal": {"fills_the_heights_below_A": -0.143, "vectors_A": [[-2.8638, 0.0, 0.0], [0.0, -14.3188, 0.0], [0.0, -4.0093, 0.5728]], "atoms_A": [["Ni", 4.296, 12.314, 0.286], ["Al", 2.864, 14.319, 0.0]]}, "atoms_between_A": [["Al", 5.717, -0.006, -0.002], ["Al", 0.0, 0.0, 0.0], ["Al", 2.875, 0.006, 0.002], ["Ni", 1.433, 12.295, 0.157], ["Ni", -1.428, 12.331, 0.176], ["Ni", 4.297, 12.295, 0.176], ["Al", -0.014, 10.3, 0.456], ["Al", 5.73, 10.297, 0.471], ["Al", 2.883, 10.288, 0.477], ["Ni", 1.411, 8.289, 0.843], ["Ni", 4.31, 8.275, 0.853], ["Ni", -1.431, 8.28, 0.857], ["Al", -0.014, 6.287, 1.16], ["Al", 2.843, 6.302, 1.161], ["Al", 5.742, 6.295, 1.175], ["Ni", 4.267, 4.322, 1.502], ["Ni", 7.178, 4.287, 1.529], ["Ni", 1.427, 4.287, 1.567], ["Al", -0.01, 2.287, 1.818], ["Al", 2.886, 2.304, 1.836], ["Al", 5.73, 2.303, 1.839], ["Ni", 7.146, 0.279, 2.032], ["Ni", 1.457, 0.298, 2.032], ["Ni", 4.318, 0.288, 2.048], ["Al", 2.865, 12.576, 2.175], ["Al", 0.009, 12.597, 2.192], ["Al", 5.752, 12.594, 2.198], ["Ni", 1.4, 10.575, 2.418], ["Ni", -1.418, 10.587, 2.446], ["Ni", 4.33, 10.565, 2.462], ["Al", 2.831, 8.589, 2.814], ["Al", -0.024, 8.59, 2.851], ["Al", 5.758, 8.575, 2.859], ["Ni", 4.274, 6.603, 3.148], ["Ni", 1.372, 6.616, 3.154], ["Ni", 7.183, 6.574, 3.22], ["Al", 5.685, 4.596, 3.437], ["Al", 0.024, 4.567, 3.547], ["Al", 2.804, 4.589, 3.565], ["Ni", 1.434, 2.532, 3.819], ["Ni", 7.165, 2.598, 3.909], ["Ni", 4.337, 2.633, 3.928], ["Al", 0.001, 0.57, 4.016], ["Al", 2.951, 0.59, 4.07], ["Al", 5.729, 0.605, 4.089], ["Ni", 4.297, 12.87, 4.146], ["Ni", 1.449, 12.87, 4.177], ["Ni", -1.363, 12.913, 4.226], ["Al", 2.838, 10.831, 4.362], ["Al", 5.805, 10.852, 4.444], ["Al", -0.002, 10.875, 4.45], ["Ni", 4.272, 8.872, 4.787], ["Ni", 1.325, 8.828, 4.899], ["Ni", -1.338, 8.845, 4.964], ["Al", 2.812, 6.937, 5.076], ["Al", 5.691, 6.922, 5.19], ["Al", -0.03, 6.735, 5.295], ["Ni", 7.0, 4.846, 5.332], ["Ni", 4.281, 4.897, 5.427], ["Al", 2.934, 2.81, 5.889], ["Ni", 1.462, 0.884, 5.922], ["Al", 0.082, 3.02, 5.953], ["Ni", 7.25, 0.83, 6.033], ["Al", 5.796, 2.875, 6.057], ["Al", 5.709, 13.1, 6.132], ["Al", 2.938, 13.122, 6.136], ["Ni", 4.259, 11.088, 6.218], ["Ni", 1.51, 11.082, 6.28], ["Al", 0.095, 13.194, 6.286], ["Ni", 4.444, 0.897, 6.381], ["Ni", -1.365, 11.211, 6.423], ["Al", 5.648, 9.081, 6.788], ["Al", 2.139, 5.162, 6.849], ["Al", 2.846, 9.107, 6.86], ["Ni", 3.879, 6.909, 7.184], ["Ni", 1.207, 7.35, 7.258], ["Ni", -0.216, 5.1, 7.299], ["Al", 5.739, 5.375, 7.327], ["Ni", -1.374, 7.391, 7.333], ["Al", -0.026, 9.477, 7.373], ["Al", 0.326, 1.009, 7.932], ["Ni", 1.781, 3.151, 8.054], ["Al", 3.049, 11.373, 8.223], ["Ni", 5.492, 10.859, 8.251], ["Ni", 6.318, 1.557, 8.273], ["Ni", 4.445, 13.364, 8.284], ["Ni", 2.616, 0.4, 8.34], ["Ni", 0.577, 11.886, 8.34], ["Al", -1.641, 12.671, 8.411], ["Al", 2.002, 13.931, 8.471], ["Al", 4.09, 2.358, 8.567], ["Al", -0.494, 3.42, 8.99], ["Al", 3.486, 4.934, 9.093], ["Ni", 1.143, 5.6, 9.216], ["Ni", 5.762, 4.1, 9.25], ["Al", 2.561, 7.614, 9.297], ["Al", 7.329, 6.09, 9.35], ["Ni", 5.029, 6.846, 9.369], ["Al", 6.263, 8.904, 9.503], ["C", 7.754, 1.339, 9.505], ["Ni", 0.059, 8.154, 9.516], ["Ni", 3.821, 9.675, 9.811], ["Al", 1.32, 10.213, 9.892], ["Ni", -1.091, 10.911, 10.035], ["Ni", -2.315, 14.135, 10.146], ["Al", 5.059, 11.835, 10.26], ["Ni", 2.527, 12.374, 10.298], ["Al", 0.14, 13.105, 10.345], ["Al", 2.267, 1.458, 10.546], ["Al", 3.937, 14.277, 10.624], ["Ni", 4.512, 0.704, 10.634], ["Al", 6.168, 2.52, 10.896], ["Ni", 3.848, 3.311, 10.966], ["Al", 1.465, 4.005, 10.975], ["Ni", -0.003, 2.079, 11.041], ["Ni", 7.631, 4.519, 11.186], ["Ni", 2.884, 5.97, 11.239], ["Al", 5.273, 5.306, 11.254], ["Al", 0.505, 6.602, 11.377], ["Ni", 6.709, 7.303, 11.419], ["Al", 4.322, 7.982, 11.515], ["Ni", 1.933, 8.602, 11.574], ["Al", -0.513, 9.297, 11.731], ["Ni", 5.675, 10.039, 11.823], ["Al", 3.218, 10.684, 12.002], ["Ni", 0.765, 11.398, 12.063], ["Al", -1.603, 12.091, 12.183], ["Ni", 4.571, 12.726, 12.426], ["Al", 2.181, 13.379, 12.49], ["Ni", -0.165, 14.083, 12.54], ["Al", 0.338, 0.359, 12.658], ["Ni", 6.531, 1.024, 12.814], ["Al", 4.176, 1.714, 12.831], ["Ni", 1.814, 2.383, 12.834], ["Al", -0.578, 3.017, 13.091], ["Ni", 5.656, 3.684, 13.094], ["Al", 3.274, 4.379, 13.134], ["Ni", 0.871, 4.993, 13.208], ["Al", 7.109, 5.703, 13.303], ["Ni", 4.725, 6.372, 13.378], ["Al", 2.347, 7.018, 13.455], ["Ni", -0.046, 7.7, 13.519], ["Al", 6.148, 8.393, 13.634], ["Ni", 3.756, 9.037, 13.755], ["Al", 1.36, 9.718, 13.825], ["Ni", -1.039, 10.416, 13.921], ["Al", 5.152, 11.055, 14.11], ["Ni", 2.736, 11.73, 14.255], ["Al", 0.351, 12.421, 14.326], ["Ni", -2.025, 13.083, 14.432], ["Al", 4.168, 13.728, 14.612], ["Ni", 4.656, 0.105, 14.679], ["Al", 2.263, 0.773, 14.743], ["Ni", -0.127, 1.398, 14.869], ["Al", 6.079, 2.096, 14.963], ["Ni", 3.7, 2.774, 14.975], ["Al", 1.343, 3.414, 15.071], ["Ni", 7.548, 4.093, 15.158]], "upper_crystal": {"fills_the_heights_above_A": 15.205, "vectors_A": [[-8.5913, 0.0, 0.0], [2.8638, -14.3188, 0.0], [3.8184, 1.3364, 0.1909]], "atoms_A": [["Ni", -1.043, 4.093, 15.158], ["Al", -3.43, 4.761, 15.253]]}}, "notes_on_the_results": {"doubts": ["In r²SCAN, PBEsol and LAK: a crystal's potential in the slab strays from its bulk's by over 0.15 eV somewhere, so the slab may be too short."]}, "run_times": ["relaxations of the guest in the boundary's holes, on the learned potential PET-MAD (312 atoms): 1,334 s on 32 vCPUs (AMD EPYC).", "r²SCAN relaxation of the boundary with its guest, in our DFT code (312 atoms): 239 s on 16 vCPUs (AMD EPYC).", "r²SCAN single points of the grains' perfect crystals, in our DFT code, 2 runs (2 atoms): 10 to 21 s each on one H200.", "r²SCAN relaxation of the clean boundary, in our DFT code (310 atoms): 15 s on one H200.", "relaxations of the guest in the perfect crystal's holes, on the learned potential PET-MAD (145 atoms): 88 s on 32 vCPUs (Intel Xeon).", "r²SCAN relaxation of the guest in the perfect crystal, in our DFT code, 3 runs (145 atoms): 11 to 16 s each on one H200.", "r²SCAN single point of the perfect supercell, in our DFT code, 2 runs (144 atoms): 7 to 56 s each on one H200.", "r²SCAN single point of the guest in the perfect crystal, in our DFT code (145 atoms): 69 s on one H200.", "PBEsol relaxation of the bulk, in our DFT code (2 atoms): 6 s on 16 vCPUs (AMD EPYC).", "PBEsol single point of the guest in the perfect crystal, in our DFT code (145 atoms): 37 s on one H200.", "PBEsol single point of the perfect supercell, in our DFT code (144 atoms): 54 s on one H200.", "RPBE relaxation of the bulk, in our DFT code (2 atoms): 6 s on 16 vCPUs (AMD EPYC).", "RPBE single point of the guest in the perfect crystal, in our DFT code (145 atoms): 38 s on one H200.", "RPBE single point of the perfect supercell, in our DFT code (144 atoms): 29 s on one H200.", "r²SCAN single point of the bicrystal with its guests, in our DFT code (312 atoms): 2,337 s on 32 vCPUs (Intel Xeon).", "PBEsol single point of the bicrystal with its guests, in our DFT code (312 atoms): 896 s on 32 vCPUs (AMD EPYC 9755).", "PBEsol single points of the grains' perfect crystals, in our DFT code (2 atoms): 18 s on one H200.", "RPBE single point of the bicrystal with its guests, in our DFT code (312 atoms): 910 s on 32 vCPUs (Intel Xeon).", "RPBE single points of the grains' perfect crystals, in our DFT code (2 atoms): 11 s on one H200.", "r²SCAN single point of the bicrystal, in our DFT code (310 atoms): 71 s on one H200.", "PBEsol single point of the bicrystal, in our DFT code (310 atoms): 29 s on one H200.", "RPBE single point of the bicrystal, in our DFT code (310 atoms): 30 s on one H200.", "r²SCAN transmission in our DFT code (471 atoms): 338 s on one H100.", "PBEsol transmission in our DFT code (471 atoms): 304 s on one H100.", "LAK transmission in our DFT code (471 atoms): 768 s on one H100.", "r²SCAN transmission in our DFT code (470 atoms): 350 s on one H200.", "PBEsol transmission in our DFT code (470 atoms): 267 s on one H200.", "LAK transmission in our DFT code (470 atoms): 378 s on one H200.", "r²SCAN relaxation of the boundary with its guests taken out again, in our DFT code (310 atoms): 419 s on 16 vCPUs (Intel Xeon 6975P-C)."]}